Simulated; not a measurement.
{"formula": "Ta2S", "space_group": "Pbcm", "property": "surface energy and work function", "of": {"face": "(1 0 1)", "termination": "S (out of TaS2), with Ta at 1.24 Å, Ta at 1.43 Å, half a plane of Ta2S2 at 2.04 Å, Ta at 2.51 Å, TaS2 at 3.31 Å, Ta at 3.69 Å, Ta at 3.81 Å, TaS (out of TaS2) at 4.20 Å and Ta at 4.56 Å beneath it as cut"}, "method": {"name": "r²SCAN on a slab", "program": "dft", "known_error": "In our r²SCAN tests, work functions were 0.2 eV too low on average and up to 0.7 (37 faces of 16 crystals), and five elements' mean surface energies within 21% of measurement; compounds' are untested."}, "notes": ["The surface stress is rough: in our test on one face of a metal, it went from 0.8 to 1.9 N/m with the mesh and the thickness.", "The cut isn't flat, but goes round some atoms.", "The cut breaks 16.8 Ta–Ta (3.09 to 3.58 Å) and 14.7 Ta–S (2.50 to 2.61 Å) bonds per nm², for the two new faces together.", "The slab is bare and stoichiometric. A learned potential (PET-OMat) chose its cut and starting positions, from which r²SCAN relaxed it. A reconstruction may have been missed, and no other thickness was tried.", "The values leave out spin–orbit coupling."], "values": {"surface_energy_J_per_m2": 1.23, "work_function_eV": 4.26, "tensile_surface_stress_averaged_over_directions_N_per_m": 0.9, "outer_atoms_move_out_from_slab_middle_A": {"S": 0.07}}, "structure": {"cell": {"a": 7.387, "b": 5.616, "c": 15.252}, "sites": [["Ta", "4d", 0.0088, 0.1329, 0.25], ["Ta", "4d", 0.3498, 0.8718, 0.25], ["Ta", "8e", 0.0956, 0.6045, 0.5908], ["Ta", "8e", 0.2822, 0.1043, 0.6544], ["S", "4c", 0.1778, 0.25, 0], ["S", "8e", 0.4126, 0.7334, 0.5982]], "relaxed_in": "r²SCAN", "starting_structure": "a measured one from the Crystallography Open Database", "slab": {"atoms": 72, "thickness_A": 13.3, "surface_cell": {"a": 5.62, "b": 16.95, "gamma": 90.0}}}, "ground_state": {"method": "r²SCAN", "program": "dft", "energy_above_hull_meV_per_atom": 27, "magnetic_order": "none"}, "notes_on_the_results": {"notes": ["The remaining notes are on the crystal's structure and ground state.", "An estimate puts this formula's other structure higher. It rests on a stored DFT result in the DFT code's r²SCAN+rVV10, shifted by a fit to the scale of the DFT code's r²SCAN. Only the shift depends on a structure that a learned potential relaxed."]}, "run_times": {"this_property": ["The learned potential PET-OMat, first guess at the structure, which DFT may not use (36 atoms): 16 s on 4 vCPUs (AMD EPYC).", "The learned potential PET-OMat, screening and relaxations of candidate slabs, 4 runs: from 1.8 min (at most 112 atoms, 1 face) to 4.8 min (at most 112 atoms, 12 faces) on 16 vCPUs, summing to 13 min.", "r²SCAN relaxation in a fixed cell, 4 runs (cell with vacuum): from 43 s (36 atoms, 35 k-points, 6 steps) to 2.5 min (72 atoms, 21 k-points, 7 steps) on 16 vCPUs (AMD EPYC), summing to 5.3 min.", "r²SCAN single point, 2 runs (36 atoms): 2.9 min (400 k-points) and 3.3 min (80 k-points, cell with vacuum) on 4 vCPUs.", "r²SCAN single point, 5 runs: from 58 s (36 atoms, 360 k-points) to 1.9 min (72 atoms, 40 k-points, cell with vacuum) on 16 vCPUs, summing to 7.2 min.", "Together these used 7.2 vCPU-hours.", "These runs were for 4 cuts of its faces together."]}}